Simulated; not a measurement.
{"formula": "Nb2RhPd", "space_group": "P4/mmm", "property": "plasma frequency and Fermi velocity", "method": {"name": "r²SCAN", "program": "The DFT code and BoltzTraP2 26.3.1", "known_error": "In our tests on 28 metals, its plasma frequencies missed the measured ones by 13% in the median and were mostly too high, most of all in the magnets Fe and FeSn, at 1.7 and 2.6 times the measured."}, "notes": ["BoltzTraP2 interpolated the bands from 294 irreducible k-points. The sums over the Fermi surface are at 300 K, without spin–orbit coupling. The plasma frequency is Drude's, unscreened. All electrons are taken to have one mean free path λ, which isn't calculated. Correlations that make electrons heavier are left out."], "structure": {"cell": {"a": 3.985, "c": 3.987}, "sites": [["Nb", "2e", 0, 0.5, 0.5], ["Rh", "1a", 0, 0, 0], ["Pd", "1c", 0.5, 0.5, 0]], "relaxed_in": "r²SCAN", "starting_structure": "a calculated one from the Alexandria database"}, "values": {"plasma_frequency_eV": 6.6, "rms_fermi_velocity_1e5_m_per_s": 5.56, "resistivity_times_mean_free_path_1e-16_ohm_m2": 6.92, "lowest_plasma_frequency_eV": 6.43, "highest_plasma_frequency_eV": 6.94, "resistivity_times_mean_free_path_along_best_axis_1e-16_ohm_m2": 6.37, "resistivity_times_mean_free_path_along_worst_axis_1e-16_ohm_m2": 7.23}, "ground_state": {"method": "r²SCAN", "program": "dft", "energy_above_hull_meV_per_atom": 39, "magnetic_order": "none"}, "notes_on_the_results": {"notes": ["The plasma frequency is 6.43 eV in the ab plane and 6.94 along c, with a root mean square of 6.60. On their own k-mesh, these sums have 0.85 states per eV and atom at the Fermi level.", "The resistivity times λ is 7.23 × 10⁻¹⁶ Ω m² in the ab plane and 6.37 along c, with a harmonic mean of 6.92."]}, "run_times": {"this_property": ["r²SCAN single point with band energies, 3 runs (4 atoms, 686 k-points): from 9 s (bands at 115 k-points) to 12 s (bands at 320 k-points) on 4 vCPUs (Intel Xeon), summing to 31 s.", "BoltzTraP2, band interpolation and Boltzmann transport, 2 runs (4 atoms, 5 bands): 8 s (294 irreducible k-points) and 11 s (115 irreducible k-points) on 4 vCPUs (AMD EPYC).", "Together these used 3.3 vCPU-minutes."]}}